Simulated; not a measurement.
{"formula": "Mg2AgAu5", "space_group": "Pbam", "property": "Mössbauer parameters", "of": {"nucleus": "197Au"}, "method": {"name": "r²SCAN", "program": "dft", "known_error": "Those of linear gold(I) were 11 to 38% too small, and those of square-planar gold(III) up to 1.9 mm/s off, most of all where the measured one is near zero."}, "notes": ["Spin–orbit coupling is left out, which can move the gradients at and beside Au. In our tests it moved some heavy elements' by next to nothing, and Bi's in Bi₂Se₃ by over half."], "caution": "Some of these results are doubtful; see the notes after them.", "values": {"sites": {"Au1": {"isomer_shift_mm_per_s": null, "quadrupole_splitting_mm_per_s": -0.97, "Vzz_1e21_V_per_m2": -8.55, "asymmetry": 0.67, "Vzz_axis": "at 53° to its shortest bond (to Ag)"}, "Au2": {"isomer_shift_mm_per_s": null, "quadrupole_splitting_mm_per_s": -0.94, "Vzz_1e21_V_per_m2": -8.53, "asymmetry": 0.5, "Vzz_axis": "along c"}, "Au3": {"isomer_shift_mm_per_s": null, "quadrupole_splitting_mm_per_s": -0.91, "Vzz_1e21_V_per_m2": -8.38, "asymmetry": 0.36, "Vzz_axis": "at 34° to its shortest bond (to Au)"}}}, "structure": {"cell": {"a": 5.767, "b": 11.565, "c": 4.152}, "sites": [["Mg", "4g", 0.2379, 0.3709, 0], ["Ag", "2b", 0, 0, 0.5], ["Au", "2d", 0, 0.5, 0.5], ["Au", "4g", 0.2388, 0.1208, 0], ["Au", "4h", 0.0084, 0.7507, 0.5]], "relaxed_in": "r²SCAN", "starting_structure": "a calculated one from the Alexandria database"}, "ground_state": {"method": "r²SCAN", "program": "dft", "energy_above_hull_meV_per_atom": 16, "magnetic_order": "none"}, "notes_on_the_results": {"notes": ["The parameters are for atoms at rest. Velocities are for the γ ray of 77.3 keV. The splitting has the sign of eQVzz, for the ground level's tabulated quadrupole moment Q of +547 mb (Stone, IAEA, INDC(NDS)-0833, 2021). A site's number counts its element's sites in the structure's order.", "At Au1 the isomer shift comes out as +1.62 mm/s.", "At Au2 the isomer shift comes out as +1.67 mm/s.", "At Au2, a coarser mesh of k-points changes the quadrupole splitting by 0.06 mm/s.", "At Au3 the isomer shift comes out as +1.43 mm/s.", "By Löwdin's projections in the DFT code, Au1's d orbitals hold 9.80 electrons, and dxy + dx²−y² − (dxz + dyz)/2 − dz² is +0.02, with z along the axis of Vzz; Au2's d orbitals hold 9.80 electrons, and dxy + dx²−y² − (dxz + dyz)/2 − dz² is +0.02, with z along the axis of Vzz; Au3's d orbitals hold 9.79 electrons, and dxy + dx²−y² − (dxz + dyz)/2 − dz² is +0.02, with z along the axis of Vzz. These counts move charge from anions to cations, so they compare only between sites with like neighbours, and to about 0.03 electron. A positive imbalance makes Vzz more positive, but uneven p orbitals, which aren't counted, often outweigh it.", "The isomer shift is against a source in Pt, from the density at the nucleus by a straight line that is fitted to the measured shifts of 12 sites. It misses those by nearly a fifth of their range, so the shift isn't given as a value."]}, "run_times": {"this_property": ["r²SCAN single point with electric field gradients (16 atoms, 640 k-points): 3.2 min on 4 vCPUs (Intel Xeon).", "r²SCAN single point with electric field gradients on a coarser k-mesh as a check (16 atoms, 324 k-points): 2.0 min on 4 vCPUs (Intel Xeon).", "r²SCAN single point (16 atoms, 288 k-points): 24 s on 16 vCPUs (AMD EPYC).", "Together these used 27 vCPU-minutes."]}}